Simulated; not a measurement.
{"formula": "C7H7MgNO6", "space_group": "C2/c", "property": "infrared spectrum", "method": {"name": "r²SCAN+rVV10, from the harmonic vibrations at Γ and the Born charges, with the response to a field in r²SCAN", "program": "dft", "known_error": "In our tests of r²SCAN on 200 measured infrared and Raman lines of 41 crystals, half of the frequencies were within 1.6% and nine in ten within 7%, soft ones worst, but no intensity was compared with a measurement."}, "notes": ["By symmetry, the optical modes are 31Ag + 35Bg, seen in Raman spectra alone; and 30Au + 33Bu, seen in infrared spectra alone.", "Only a few kinds of bond are examined in naming a mode's motion, so it may also stretch others.", "The lines are at their harmonic, transverse frequencies. Stability away from Γ wasn't calculated. Intensities are areas, averaged over directions and for a mole of the formula as it's written. A relative one has the largest as 100, and is null where symmetry forbids the line. Brackets give the direction of the field that is absorbed. Only the main shares of the kinetic energy are given.", "Harmonic stretches of bonds to H lie several per cent above the real ones.", "The remaining notes are on the crystal's structure and ground state.", "The gap in r²SCAN+rVV10 is typically 20 to 30% too narrow, by our tests."], "values": {"infrared_active_lines": 63, "strongest_line_cm-1": 3347, "its_intensity_km_per_mol": 3879, "total_intensity_km_per_mol": 13695, "highest_polar_longitudinal_frequency_cm-1": 3435, "lines": [{"frequency_cm-1": 57, "symmetry": "Bg", "relative_intensity": null, "raman_active": true, "kinetic_energy": "C 38%, O 36%, Mg 16%", "motion": "shifts C₇H₃O₄N groups"}, {"frequency_cm-1": 71, "symmetry": "Ag", "relative_intensity": null, "raman_active": true, "kinetic_energy": "C 44%, O 37%", "motion": "shifts C₇H₃O₄N groups"}, {"frequency_cm-1": 98, "symmetry": "Bg", "relative_intensity": null, "raman_active": true, "kinetic_energy": "O 62%, Mg 19%"}, {"frequency_cm-1": 105, "symmetry": "Au (∥ b)", "relative_intensity": 0, "raman_active": false, "kinetic_energy": "O 70%, C 26%", "motion": "turns C₇H₃O₄N groups"}, {"frequency_cm-1": 109, "symmetry": "Bu (⊥ b)", "relative_intensity": 1, "raman_active": false, "kinetic_energy": "O 64%"}, {"frequency_cm-1": 114, "symmetry": "Ag", "relative_intensity": null, "raman_active": true, "kinetic_energy": "O 67%, C 28%"}, {"frequency_cm-1": 120, "symmetry": "Ag", "relative_intensity": null, "raman_active": true, "kinetic_energy": "O 88%", "motion": "bends C₇H₃O₄N groups"}, {"frequency_cm-1": 124, "symmetry": "Bg", "relative_intensity": null, "raman_active": true, "kinetic_energy": "O 66%, C 26%"}, {"frequency_cm-1": 126, "symmetry": "Bu (⊥ b)", "relative_intensity": 0, "raman_active": false, "kinetic_energy": "C 50%, O 29%"}, {"frequency_cm-1": 132, "symmetry": "Bg", "relative_intensity": null, "raman_active": true, "kinetic_energy": "O 72%, C 15%"}, {"frequency_cm-1": 135, "symmetry": "Bg", "relative_intensity": null, "raman_active": true, "kinetic_energy": "O 38%, C 28%, N 25%"}, {"frequency_cm-1": 138, "symmetry": "Bu (⊥ b)", "relative_intensity": 0, "raman_active": false, "kinetic_energy": "O 73%", "motion": "turns C₇H₃O₄N groups"}, {"frequency_cm-1": 141, "symmetry": "Au (∥ b)", "relative_intensity": 0, "raman_active": false, "kinetic_energy": "O 98%", "motion": "bends C₇H₃O₄N groups"}, {"frequency_cm-1": 149, "symmetry": "Au (∥ b)", "relative_intensity": 0, "raman_active": false, "kinetic_energy": "O 69%, C 24%"}, {"frequency_cm-1": 159, "symmetry": "Bg", "relative_intensity": null, "raman_active": true, "kinetic_energy": "C 53%, O 27%"}, {"frequency_cm-1": 169, "symmetry": "Ag", "relative_intensity": null, "raman_active": true, "kinetic_energy": "O 79%", "motion": "bends C₇H₃O₄N groups"}, {"frequency_cm-1": 172, "symmetry": "Bu (⊥ b)", "relative_intensity": 1, "raman_active": false, "kinetic_energy": "O 40%, C 32%, N 17%"}, {"frequency_cm-1": 190, "symmetry": "Ag", "relative_intensity": null, "raman_active": true, "kinetic_energy": "O 77%"}, {"frequency_cm-1": 195, "symmetry": "Bu (⊥ b)", "relative_intensity": 0, "raman_active": false, "kinetic_energy": "O 79%", "motion": "shifts H₂O groups"}, {"frequency_cm-1": 198, "symmetry": "Bg", "relative_intensity": null, "raman_active": true, "kinetic_energy": "O 54%, C 18%, Mg 17%"}, {"frequency_cm-1": 205, "symmetry": "Au (∥ b)", "relative_intensity": 0, "raman_active": false, "kinetic_energy": "O 82%", "motion": "shifts H₂O groups"}, {"frequency_cm-1": 220, "symmetry": "Ag", "relative_intensity": null, "raman_active": true, "kinetic_energy": "C 40%, O 38%", "motion": "bends C₇H₃O₄N groups"}, {"frequency_cm-1": 231, "symmetry": "Au (∥ b)", "relative_intensity": 0, "raman_active": false, "kinetic_energy": "C 64%, O 19%, H 15%", "motion": "bends C₇H₃O₄N groups"}, {"frequency_cm-1": 232, "symmetry": "Bu (⊥ b)", "relative_intensity": 0, "raman_active": false, "kinetic_energy": "O 70%", "motion": "shifts H₂O groups"}, {"frequency_cm-1": 234, "symmetry": "Bg", "relative_intensity": null, "raman_active": true, "kinetic_energy": "O 68%", "motion": "shifts H₂O groups"}, {"frequency_cm-1": 243, "symmetry": "Bu (⊥ b)", "relative_intensity": 4, "raman_active": false, "kinetic_energy": "O 47%, Mg 22%, C 19%"}, {"frequency_cm-1": 244, "symmetry": "Bg", "relative_intensity": null, "raman_active": true, "kinetic_energy": "O 72%, C 19%"}, {"frequency_cm-1": 256, "symmetry": "Ag", "relative_intensity": null, "raman_active": true, "kinetic_energy": "O 42%, Mg 35%, C 18%"}, {"frequency_cm-1": 257, "symmetry": "Au (∥ b)", "relative_intensity": 5, "raman_active": false, "kinetic_energy": "Mg 69%, O 18%"}, {"frequency_cm-1": 269, "symmetry": "Bu (⊥ b)", "relative_intensity": 3, "raman_active": false, "kinetic_energy": "O 31%, Mg 29%, C 26%"}, {"frequency_cm-1": 270, "symmetry": "Bg", "relative_intensity": null, "raman_active": true, "kinetic_energy": "Mg 41%, O 23%, C 23%", "motion": "stretches Mg–O"}, {"frequency_cm-1": 275, "symmetry": "Ag", "relative_intensity": null, "raman_active": true, "kinetic_energy": "O 50%, Mg 33%"}, {"frequency_cm-1": 279, "symmetry": "Au (∥ b)", "relative_intensity": 1, "raman_active": false, "kinetic_energy": "O 78%", "motion": "shifts H₂O groups"}, {"frequency_cm-1": 312, "symmetry": "Bg", "relative_intensity": null, "raman_active": true, "kinetic_energy": "O 46%, C 26%, Mg 23%", "motion": "bends C₇H₃O₄N groups"}, {"frequency_cm-1": 314, "symmetry": "Bu (⊥ b)", "relative_intensity": 0, "raman_active": false, "kinetic_energy": "O 50%, Mg 24%, C 21%", "motion": "bends C₇H₃O₄N groups"}, {"frequency_cm-1": 371, "symmetry": "Ag", "relative_intensity": null, "raman_active": true, "kinetic_energy": "O 88%", "motion": "shifts H₂O groups"}, {"frequency_cm-1": 374, "symmetry": "Au (∥ b)", "relative_intensity": 0, "raman_active": false, "kinetic_energy": "O 90%", "motion": "shifts H₂O groups"}, {"frequency_cm-1": 421, "symmetry": "Au (∥ b)", "relative_intensity": 2, "raman_active": false, "kinetic_energy": "O 62%, C 30%", "motion": "bends C₇H₃O₄N groups"}, {"frequency_cm-1": 424, "symmetry": "Ag", "relative_intensity": null, "raman_active": true, "kinetic_energy": "O 65%, C 28%", "motion": "bends C₇H₃O₄N groups"}, {"frequency_cm-1": 436, "symmetry": "Bg", "relative_intensity": null, "raman_active": true, "kinetic_energy": "O 42%, C 32%, N 20%", "motion": "bends C₇H₃O₄N groups"}, {"frequency_cm-1": 437, "symmetry": "Bu (⊥ b)", "relative_intensity": 0, "raman_active": false, "kinetic_energy": "O 44%, C 32%, N 19%", "motion": "bends C₇H₃O₄N groups"}, {"frequency_cm-1": 449, "symmetry": "Bu (⊥ b)", "relative_intensity": 0, "raman_active": false, "kinetic_energy": "C 44%, N 31%", "motion": "bends C₇H₃O₄N groups"}, {"frequency_cm-1": 452, "symmetry": "Bg", "relative_intensity": null, "raman_active": true, "kinetic_energy": "C 46%, N 31%", "motion": "bends C₇H₃O₄N groups"}, {"frequency_cm-1": 454, "symmetry": "Au (∥ b)", "relative_intensity": 0, "raman_active": false, "kinetic_energy": "C 73%, O 15%", "motion": "bends C₇H₃O₄N groups"}, {"frequency_cm-1": 457, "symmetry": "Ag", "relative_intensity": null, "raman_active": true, "kinetic_energy": "C 74%", "motion": "bends C₇H₃O₄N groups"}, {"frequency_cm-1": 507, "symmetry": "Bu (⊥ b)", "relative_intensity": 5, "raman_active": false, "kinetic_energy": "Mg 53%, O 38%", "motion": "stretches Mg–O"}, {"frequency_cm-1": 509, "symmetry": "Bg", "relative_intensity": null, "raman_active": true, "kinetic_energy": "Mg 53%, O 41%", "motion": "stretches Mg–O"}, {"frequency_cm-1": 525, "symmetry": "Au (∥ b)", "relative_intensity": 0, "raman_active": false, "kinetic_energy": "O 60%, C 35%", "motion": "bends C₇H₃O₄N groups"}, {"frequency_cm-1": 525, "symmetry": "Ag", "relative_intensity": null, "raman_active": true, "kinetic_energy": "O 59%, C 35%", "motion": "bends C₇H₃O₄N groups"}, {"frequency_cm-1": 566, "symmetry": "Bg", "relative_intensity": null, "raman_active": true, "kinetic_energy": "C 46%, O 35%, H 16%", "motion": "bends C₇H₃O₄N groups"}, {"frequency_cm-1": 568, "symmetry": "Bu (⊥ b)", "relative_intensity": 0, "raman_active": false, "kinetic_energy": "C 47%, O 36%", "motion": "bends C₇H₃O₄N groups"}, {"frequency_cm-1": 670, "symmetry": "Bg", "relative_intensity": null, "raman_active": true, "kinetic_energy": "H 87%", "motion": "turns H₂O groups"}, {"frequency_cm-1": 683, "symmetry": "Ag", "relative_intensity": null, "raman_active": true, "kinetic_energy": "C 40%, N 36%, H 16%", "motion": "bends C₇H₃O₄N groups"}, {"frequency_cm-1": 684, "symmetry": "Bu (⊥ b)", "relative_intensity": 15, "raman_active": false, "kinetic_energy": "H 87%", "motion": "turns H₂O groups"}, {"frequency_cm-1": 686, "symmetry": "Au (∥ b)", "relative_intensity": 1, "raman_active": false, "kinetic_energy": "C 41%, N 39%", "motion": "bends C₇H₃O₄N groups"}, {"frequency_cm-1": 713, "symmetry": "Bu (⊥ b)", "relative_intensity": 0, "raman_active": false, "kinetic_energy": "C 51%, H 28%, N 18%", "motion": "bends C₇H₃O₄N groups"}, {"frequency_cm-1": 716, "symmetry": "Bg", "relative_intensity": null, "raman_active": true, "kinetic_energy": "C 56%, H 21%, N 21%", "motion": "bends C₇H₃O₄N groups"}, {"frequency_cm-1": 727, "symmetry": "Au (∥ b)", "relative_intensity": 4, "raman_active": false, "kinetic_energy": "H 90%", "motion": "turns H₂O groups"}, {"frequency_cm-1": 739, "symmetry": "Ag", "relative_intensity": null, "raman_active": true, "kinetic_energy": "H 84%", "motion": "turns H₂O groups"}, {"frequency_cm-1": 755, "symmetry": "Bu (⊥ b)", "relative_intensity": 7, "raman_active": false, "kinetic_energy": "H 60%, C 27%"}, {"frequency_cm-1": 755, "symmetry": "Bg", "relative_intensity": null, "raman_active": true, "kinetic_energy": "C 40%, H 30%, O 29%", "motion": "bends C₇H₃O₄N groups"}, {"frequency_cm-1": 763, "symmetry": "Bu (⊥ b)", "relative_intensity": 4, "raman_active": false, "kinetic_energy": "C 61%, O 27%", "motion": "bends C₇H₃O₄N groups"}, {"frequency_cm-1": 777, "symmetry": "Bg", "relative_intensity": null, "raman_active": true, "kinetic_energy": "C 61%, H 25%", "motion": "bends C₇H₃O₄N groups"}, {"frequency_cm-1": 785, "symmetry": "Bu (⊥ b)", "relative_intensity": 3, "raman_active": false, "kinetic_energy": "H 44%, C 37%, O 18%", "motion": "bends C₇H₃O₄N groups"}, {"frequency_cm-1": 793, "symmetry": "Bg", "relative_intensity": null, "raman_active": true, "kinetic_energy": "H 67%, C 18%", "motion": "turns H₂O groups"}, {"frequency_cm-1": 798, "symmetry": "Bu (⊥ b)", "relative_intensity": 5, "raman_active": false, "kinetic_energy": "H 91%", "motion": "turns H₂O groups"}, {"frequency_cm-1": 805, "symmetry": "Au (∥ b)", "relative_intensity": 1, "raman_active": false, "kinetic_energy": "C 65%, H 25%", "motion": "bends C₇H₃O₄N groups"}, {"frequency_cm-1": 809, "symmetry": "Ag", "relative_intensity": null, "raman_active": true, "kinetic_energy": "C 82%", "motion": "bends C₇H₃O₄N groups"}, {"frequency_cm-1": 824, "symmetry": "Bg", "relative_intensity": null, "raman_active": true, "kinetic_energy": "H 87%", "motion": "turns H₂O groups"}, {"frequency_cm-1": 828, "symmetry": "Au (∥ b)", "relative_intensity": 0, "raman_active": false, "kinetic_energy": "H 82%", "motion": "turns H₂O groups"}, {"frequency_cm-1": 837, "symmetry": "Ag", "relative_intensity": null, "raman_active": true, "kinetic_energy": "H 87%", "motion": "turns H₂O groups"}, {"frequency_cm-1": 840, "symmetry": "Ag", "relative_intensity": null, "raman_active": true, "kinetic_energy": "H 90%", "motion": "turns H₂O groups"}, {"frequency_cm-1": 848, "symmetry": "Au (∥ b)", "relative_intensity": 7, "raman_active": false, "kinetic_energy": "H 74%", "motion": "turns H₂O groups"}, {"frequency_cm-1": 868, "symmetry": "Au (∥ b)", "relative_intensity": 0, "raman_active": false, "kinetic_energy": "O 58%, C 24%", "motion": "bends C₇H₃O₄N groups"}, {"frequency_cm-1": 870, "symmetry": "Ag", "relative_intensity": null, "raman_active": true, "kinetic_energy": "O 60%, C 25%", "motion": "bends C₇H₃O₄N groups"}, {"frequency_cm-1": 953, "symmetry": "Bu (⊥ b)", "relative_intensity": 0, "raman_active": false, "kinetic_energy": "C 52%, O 39%", "motion": "stretches C–C"}, {"frequency_cm-1": 954, "symmetry": "Bg", "relative_intensity": null, "raman_active": true, "kinetic_energy": "C 52%, O 40%", "motion": "stretches C–C"}, {"frequency_cm-1": 966, "symmetry": "Bg", "relative_intensity": null, "raman_active": true, "kinetic_energy": "H 54%, C 43%", "motion": "bends C₇H₃O₄N groups"}, {"frequency_cm-1": 969, "symmetry": "Bu (⊥ b)", "relative_intensity": 0, "raman_active": false, "kinetic_energy": "H 51%, C 44%", "motion": "bends C₇H₃O₄N groups"}, {"frequency_cm-1": 998, "symmetry": "Bu (⊥ b)", "relative_intensity": 0, "raman_active": false, "kinetic_energy": "H 73%, C 26%", "motion": "bends C₇H₃O₄N groups"}, {"frequency_cm-1": 999, "symmetry": "Bg", "relative_intensity": null, "raman_active": true, "kinetic_energy": "H 72%, C 26%", "motion": "bends C₇H₃O₄N groups"}, {"frequency_cm-1": 1014, "symmetry": "Au (∥ b)", "relative_intensity": 0, "raman_active": false, "kinetic_energy": "H 65%, C 35%", "motion": "bends C₇H₃O₄N groups"}, {"frequency_cm-1": 1016, "symmetry": "Ag", "relative_intensity": null, "raman_active": true, "kinetic_energy": "H 66%, C 33%", "motion": "bends C₇H₃O₄N groups"}, {"frequency_cm-1": 1050, "symmetry": "Au (∥ b)", "relative_intensity": 1, "raman_active": false, "kinetic_energy": "C 80%, H 16%"}, {"frequency_cm-1": 1052, "symmetry": "Ag", "relative_intensity": null, "raman_active": true, "kinetic_energy": "C 82%"}, {"frequency_cm-1": 1155, "symmetry": "Bg", "relative_intensity": null, "raman_active": true, "kinetic_energy": "H 57%, C 32%", "motion": "bends C₇H₃O₄N groups"}, {"frequency_cm-1": 1156, "symmetry": "Bu (⊥ b)", "relative_intensity": 0, "raman_active": false, "kinetic_energy": "H 58%, C 32%", "motion": "bends C₇H₃O₄N groups"}, {"frequency_cm-1": 1167, "symmetry": "Ag", "relative_intensity": null, "raman_active": true, "kinetic_energy": "C 49%, H 24%, N 19%"}, {"frequency_cm-1": 1170, "symmetry": "Au (∥ b)", "relative_intensity": 3, "raman_active": false, "kinetic_energy": "C 49%, H 23%, N 19%"}, {"frequency_cm-1": 1229, "symmetry": "Au (∥ b)", "relative_intensity": 0, "raman_active": false, "kinetic_energy": "C 50%, H 33%, O 15%"}, {"frequency_cm-1": 1229, "symmetry": "Ag", "relative_intensity": null, "raman_active": true, "kinetic_energy": "C 51%, H 33%"}, {"frequency_cm-1": 1319, "symmetry": "Bu (⊥ b)", "relative_intensity": 0, "raman_active": false, "kinetic_energy": "C 43%, H 39%, N 18%"}, {"frequency_cm-1": 1320, "symmetry": "Bg", "relative_intensity": null, "raman_active": true, "kinetic_energy": "H 59%, C 30%", "motion": "bends C₇H₃O₄N groups"}, {"frequency_cm-1": 1327, "symmetry": "Bu (⊥ b)", "relative_intensity": 2, "raman_active": false, "kinetic_energy": "C 43%, H 42%"}, {"frequency_cm-1": 1330, "symmetry": "Bg", "relative_intensity": null, "raman_active": true, "kinetic_energy": "C 55%, H 22%, N 21%"}, {"frequency_cm-1": 1415, "symmetry": "Bu (⊥ b)", "relative_intensity": 26, "raman_active": false, "kinetic_energy": "C 57%, O 28%", "motion": "stretches C–O symmetrically"}, {"frequency_cm-1": 1415, "symmetry": "Bg", "relative_intensity": null, "raman_active": true, "kinetic_energy": "C 59%, O 28%", "motion": "stretches C–O symmetrically"}, {"frequency_cm-1": 1430, "symmetry": "Au (∥ b)", "relative_intensity": 3, "raman_active": false, "kinetic_energy": "C 59%, H 19%, O 19%"}, {"frequency_cm-1": 1439, "symmetry": "Ag", "relative_intensity": null, "raman_active": true, "kinetic_energy": "C 60%, H 22%"}, {"frequency_cm-1": 1454, "symmetry": "Bg", "relative_intensity": null, "raman_active": true, "kinetic_energy": "C 55%, H 19%, N 19%"}, {"frequency_cm-1": 1455, "symmetry": "Bu (⊥ b)", "relative_intensity": 4, "raman_active": false, "kinetic_energy": "C 56%, N 19%, H 18%"}, {"frequency_cm-1": 1474, "symmetry": "Au (∥ b)", "relative_intensity": 5, "raman_active": false, "kinetic_energy": "C 78%"}, {"frequency_cm-1": 1481, "symmetry": "Ag", "relative_intensity": null, "raman_active": true, "kinetic_energy": "C 77%, O 17%"}, {"frequency_cm-1": 1570, "symmetry": "Au (∥ b)", "relative_intensity": 31, "raman_active": false, "kinetic_energy": "C 72%, O 22%", "motion": "stretches C–O antisymmetrically"}, {"frequency_cm-1": 1579, "symmetry": "Bu (⊥ b)", "relative_intensity": 5, "raman_active": false, "kinetic_energy": "C 73%, O 23%", "motion": "stretches C–O antisymmetrically"}, {"frequency_cm-1": 1586, "symmetry": "Bg", "relative_intensity": null, "raman_active": true, "kinetic_energy": "C 75%, O 21%", "motion": "stretches C–O antisymmetrically"}, {"frequency_cm-1": 1591, "symmetry": "Ag", "relative_intensity": null, "raman_active": true, "kinetic_energy": "C 74%, O 17%", "motion": "stretches C–O antisymmetrically"}, {"frequency_cm-1": 1624, "symmetry": "Bu (⊥ b)", "relative_intensity": 6, "raman_active": false, "kinetic_energy": "C 80%", "motion": "stretches C–C antisymmetrically"}, {"frequency_cm-1": 1626, "symmetry": "Bg", "relative_intensity": null, "raman_active": true, "kinetic_energy": "C 80%"}, {"frequency_cm-1": 1630, "symmetry": "Au (∥ b)", "relative_intensity": 19, "raman_active": false, "kinetic_energy": "C 79%"}, {"frequency_cm-1": 1638, "symmetry": "Ag", "relative_intensity": null, "raman_active": true, "kinetic_energy": "C 81%"}, {"frequency_cm-1": 1690, "symmetry": "Bu (⊥ b)", "relative_intensity": 6, "raman_active": false, "kinetic_energy": "H 93%", "motion": "bends H₂O groups"}, {"frequency_cm-1": 1690, "symmetry": "Au (∥ b)", "relative_intensity": 0, "raman_active": false, "kinetic_energy": "H 89%", "motion": "bends H₂O groups"}, {"frequency_cm-1": 1693, "symmetry": "Ag", "relative_intensity": null, "raman_active": true, "kinetic_energy": "H 93%", "motion": "bends H₂O groups"}, {"frequency_cm-1": 1697, "symmetry": "Bg", "relative_intensity": null, "raman_active": true, "kinetic_energy": "H 94%", "motion": "bends H₂O groups"}, {"frequency_cm-1": 3187, "symmetry": "Au (∥ b)", "relative_intensity": 0, "raman_active": false, "kinetic_energy": "H 92%", "motion": "stretches C–H"}, {"frequency_cm-1": 3187, "symmetry": "Ag", "relative_intensity": null, "raman_active": true, "kinetic_energy": "H 92%", "motion": "stretches C–H"}, {"frequency_cm-1": 3229, "symmetry": "Bu (⊥ b)", "relative_intensity": 0, "raman_active": false, "kinetic_energy": "H 92%", "motion": "stretches C–H"}, {"frequency_cm-1": 3229, "symmetry": "Bg", "relative_intensity": null, "raman_active": true, "kinetic_energy": "H 92%", "motion": "stretches C–H"}, {"frequency_cm-1": 3232, "symmetry": "Ag", "relative_intensity": null, "raman_active": true, "kinetic_energy": "H 92%", "motion": "stretches C–H"}, {"frequency_cm-1": 3232, "symmetry": "Au (∥ b)", "relative_intensity": 0, "raman_active": false, "kinetic_energy": "H 92%", "motion": "stretches C–H"}, {"frequency_cm-1": 3340, "symmetry": "Ag", "relative_intensity": null, "raman_active": true, "kinetic_energy": "H 93%", "motion": "stretches O–H"}, {"frequency_cm-1": 3343, "symmetry": "Bu (⊥ b)", "relative_intensity": 32, "raman_active": false, "kinetic_energy": "H 95%", "motion": "stretches O–H"}, {"frequency_cm-1": 3344, "symmetry": "Bg", "relative_intensity": null, "raman_active": true, "kinetic_energy": "H 95%", "motion": "stretches O–H"}, {"frequency_cm-1": 3347, "symmetry": "Au (∥ b)", "relative_intensity": 100, "raman_active": false, "kinetic_energy": "H 92%", "motion": "stretches O–H antisymmetrically"}, {"frequency_cm-1": 3387, "symmetry": "Ag", "relative_intensity": null, "raman_active": true, "kinetic_energy": "H 94%", "motion": "stretches O–H"}, {"frequency_cm-1": 3393, "symmetry": "Bg", "relative_intensity": null, "raman_active": true, "kinetic_energy": "H 93%", "motion": "stretches O–H"}, {"frequency_cm-1": 3394, "symmetry": "Bu (⊥ b)", "relative_intensity": 12, "raman_active": false, "kinetic_energy": "H 93%", "motion": "stretches O–H"}, {"frequency_cm-1": 3412, "symmetry": "Au (∥ b)", "relative_intensity": 19, "raman_active": false, "kinetic_energy": "H 96%", "motion": "stretches O–H"}]}, "structure": {"cell": {"a": 9.878, "b": 12.023, "c": 7.066, "beta": 107.09}, "sites": [["N", "4e", 0, 0.1515, 0.25], ["H", "4e", 0, 0.8289, 0.25], ["H", "8f", 0.0757, 0.3992, 0.6255], ["H", "8f", 0.1184, 0.2743, 0.61], ["H", "8f", 0.1974, 0.1419, 0.2089], ["Mg", "4e", 0, 0.3415, 0.25], ["C", "4e", 0, 0.9191, 0.25], ["C", "8f", 0.1111, 0.0937, 0.2314], ["C", "8f", 0.1183, 0.0219, 0.7381], ["C", "8f", 0.2487, 0.4211, 0.2673], ["O", "8f", 0.047, 0.3308, 0.5479], ["O", "8f", 0.139, 0.4788, 0.2522], ["O", "8f", 0.2459, 0.317, 0.2851]], "relaxed_in": "r²SCAN+rVV10", "starting_structure": "a measured one from the Crystallography Open Database"}, "ground_state": {"method": "r²SCAN+rVV10", "program": "dft", "energy_above_hull_meV_per_atom": 145, "magnetic_order": "none"}, "notes_on_the_results": {"notes": ["The Born charges, as means over directions and each element's atoms, are −0.70 for N, 0.48 for H, 2.23 for Mg, 0.49 for C and −1.38 for O. A line's dipole needn't follow from the mean Born charges, since their principal values run from 0.07 to 1.33 for H, from −0.66 to 2.63 for C and from −2.49 to −0.58 for O."]}, "run_times": {"this_property": ["r²SCAN+rVV10 finite-difference Γ-point phonons with their ground state (44 atoms, 24 k-points): 10 min on 16 vCPUs (Intel Xeon).", "r²SCAN DFPT permittivity and Born charges with their ground state (44 atoms, 24 k-points, further k-points of its own for the field's response): 21 s on 16 vCPUs (Intel Xeon).", "Together these used 2.8 vCPU-hours."]}}